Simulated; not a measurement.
{"formula": "La3Zn3Ge2SbO14", "space_group": "P321", "property": "band gap under pressure", "method": {"name": "r²SCAN, from cells of slightly less and more volume with the shape and atoms relaxed, at 0 K", "program": "dft", "known_error": "In our tests of r²SCAN on nine mostly stiff crystals without moments, the gap's dE/d ln V was on average 1.0 eV from the measured one and its dE/dP 7 meV per GPa, though a soft crystal's error per GPa can be many times that."}, "notes": ["The slopes leave out spin–orbit coupling, which can change them.", "The remaining notes are on the crystal's structure and ground state.", "The gap in r²SCAN is typically 20 to 30% too narrow, by our tests."], "structure": {"cell": {"a": 8.328, "c": 5.238}, "sites": [["La", "3e", 0.4214, 0, 0], ["Zn", "3f", 0.7633, 0, 0.5], ["Ge", "2d", "1/3", "2/3", 0.5501], ["Sb", "1a", 0, 0, 0], ["O", "2d", "1/3", "2/3", 0.2169], ["O", "6g", 0.0837, 0.2238, 0.2192], ["O", "6g", 0.1516, 0.681, 0.6993]], "relaxed_in": "r²SCAN", "starting_structure": "a calculated one from the Materials Project"}, "values": {"gap_slope_with_pressure_meV_per_GPa": 12.5, "gap_slope_with_log_volume_eV": -1.45, "least_direct_gap_slope_with_log_volume_eV": -1.03, "hydrostatic_bulk_modulus_GPa": 117}, "ground_state": {"method": "r²SCAN", "program": "dft", "energy_above_hull_meV_per_atom": 3, "band_gap_eV": 3.55, "band_gap_with_spin_orbit_eV": 3.55, "magnetic_order": "none"}, "notes_on_the_results": {"notes": ["With 2% less and more volume (steps of 0.02 in ln V), and the shape and atoms relaxed, the pressure changes by +2.42 and −2.24 GPa, which is a bulk modulus of 117 GPa. Each 1% of volume changes a by 0.41% and c by 0.18%.", "The r²SCAN gap changes by +28 meV when squeezed and by −30 meV when stretched, so dE/d ln V is −1.45 eV and dE/dP is 12.5 meV per GPa.", "The least direct gap changes by +18 meV when squeezed and by −24 meV when stretched, so its dE/d ln V is −1.03 eV and its dE/dP is 8.8 meV per GPa."]}, "run_times": {"this_property": ["r²SCAN relaxation in a fixed cell, 5 runs (23 atoms, 175 k-points): from 16 s (1 step) to 57 s (5 steps) on 16 vCPUs (Intel Xeon), summing to 2.9 min.", "r²SCAN single point with band energies, 3 runs (23 atoms, 36 k-points, bands at 16 k-points): 45 to 46 s each on 4 vCPUs (Intel Xeon), summing to 2.3 min.", "Together these used 56 vCPU-minutes."]}}